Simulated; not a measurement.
{"formula": "C12H18O4", "space_group": "Cc", "property": "relaxed structure and formation energy", "method": {"name": "r²SCAN+rVV10", "program": "dft", "known_error": "On molecular and organic crystals with hydrogen in our tests, none with a Hubbard U, it put 14 formation energies 0.1 eV per atom below their measured enthalpies, and made volumes 5% too small, on average. Its competing phases and elements may have used any of our builds. Put on one zero, their energies agreed within 0.13 meV per atom in nine of ten, but about one magnetic run in fifty ended in another state."}, "notes": ["The hull is built from a list of measured and predicted phases of these elements, in the same method. Most of those were relaxed by a learned potential and then loosely by DFT, which in a few left the potential's cell as it was.", "The formation energy leaves out zero-point energy, which matters with so much hydrogen.", "The cohesive energy is relative to free atoms, and not to free molecules.", "An organic compound can lie far above the hull and still keep, since its bonds change only over high barriers.", "The groups are judged by their atoms' distances, and leave out bonds to metals.", "A label such as C1 counts that element's sites, in the structure's order.", "The formation energy is relative to graphite, H₂ molecules and O₂ molecules.", "Our list of phases has no other structure of this formula, so none was compared.", "In a crystal of molecules, the gap in r²SCAN+rVV10 was typically 35 to 45% narrower than by G₀W₀ in our tests."], "structure": {"cell": {"a": 7.799, "b": 20.604, "c": 7.653, "beta": 115.8}, "sites": [["C", "4a", 0, 0.0372, 0], ["C", "4a", 0.0296, 0.3682, 0.8604], ["C", "4a", 0.0596, 0.1076, 0.0193], ["C", "4a", 0.1936, 0.3641, 0.8033], ["C", "4a", 0.193, 0.1834, 0.2536], ["C", "4a", 0.2466, 0.2021, 0.4621], ["C", "4a", 0.2931, 0.1514, 0.6176], ["C", "4a", 0.3493, 0.1605, 0.1968], ["C", "4a", 0.3544, 0.0898, 0.6384], ["C", "4a", 0.4127, 0.0476, 0.5218], ["C", "4a", 0.4356, 0.3523, 0.342], ["C", "4a", 0.4948, 0.0643, 0.4069], ["H", "4a", 0.0057, 0.0154, 0.8729], ["H", "4a", 0.0367, 0.4742, 0.8367], ["H", "4a", 0.0683, 0.3373, 0.9889], ["H", "4a", 0.0948, 0.0107, 0.1292], ["H", "4a", 0.1305, 0.2278, 0.1704], ["H", "4a", 0.1348, 0.263, 0.5818], ["H", "4a", 0.1537, 0.3873, 0.6615], ["H", "4a", 0.2701, 0.1702, 0.7385], ["H", "4a", 0.3201, 0.3892, 0.9083], ["H", "4a", 0.2891, 0.351, 0.3252], ["H", "4a", 0.3737, 0.2892, 0.8561], ["H", "4a", 0.3689, 0.2353, 0.5057], ["H", "4a", 0.3896, 0.2013, 0.1306], ["H", "4a", 0.3626, 0.0668, 0.77], ["H", "4a", 0.3541, 0.466, 0.4839], ["H", "4a", 0.3953, -0.004, 0.5402], ["H", "4a", 0.4376, 0.3741, 0.2131], ["H", "4a", 0.4904, 0.3029, 0.354], ["O", "4a", 0.0566, 0.1327, 0.1907], ["O", "4a", 0.0893, 0.2399, 0.4553], ["O", "4a", 0.2344, 0.2972, 0.7934], ["O", "4a", 0.2553, 0.1123, 0.0512]], "relaxed_in": "r²SCAN+rVV10", "before_relaxation": {"source": "a measured one from the Crystallography Open Database", "space_group": "Cc", "cell": {"a": 7.894, "b": 21.662, "c": 7.747, "beta": 115.64}, "sites": [["C", "4a", 0, 0.0394, 0], ["C", "4a", 0.0122, 0.3664, 0.8431], ["C", "4a", 0.0496, 0.1066, 0.0156], ["C", "4a", 0.1705, 0.3631, 0.7803], ["C", "4a", 0.1774, 0.1798, 0.246], ["C", "4a", 0.2314, 0.1974, 0.4524], ["C", "4a", 0.2879, 0.1494, 0.6086], ["C", "4a", 0.3307, 0.16, 0.1859], ["C", "4a", 0.355, 0.0923, 0.63], ["C", "4a", 0.4116, 0.0529, 0.5128], ["C", "4a", 0.4204, 0.3562, 0.3421], ["C", "4a", 0.4833, 0.0691, 0.3935], ["H", "4a", 0.0022, 0.0227, 0.8863], ["H", "4a", 0.019, 0.4626, 0.8355], ["H", "4a", 0.0476, 0.3408, 0.9577], ["H", "4a", 0.0895, 0.0179, 0.1101], ["H", "4a", 0.1127, 0.2154, 0.1668], ["H", "4a", 0.1131, 0.2531, 0.549], ["H", "4a", 0.1327, 0.3838, 0.6582], ["H", "4a", 0.272, 0.163, 0.7145], ["H", "4a", 0.2816, 0.3836, 0.8738], ["H", "4a", 0.2948, 0.3573, 0.3317], ["H", "4a", 0.3141, 0.2963, 0.811], ["H", "4a", 0.3356, 0.2268, 0.4897], ["H", "4a", 0.3626, 0.1953, 0.1262], ["H", "4a", 0.3684, 0.0737, 0.7434], ["H", "4a", 0.3765, 0.4654, 0.4936], ["H", "4a", 0.3954, 0.0108, 0.5228], ["H", "4a", 0.4217, 0.3735, 0.2286], ["H", "4a", 0.4631, 0.3142, 0.3562], ["O", "4a", 0.0488, 0.1295, 0.1868], ["O", "4a", 0.0724, 0.2308, 0.4478], ["O", "4a", 0.2112, 0.3004, 0.7634], ["O", "4a", 0.2395, 0.1139, 0.0426]]}}, "values": {"formation_energy_eV_per_atom": -0.268, "energy_above_hull_meV_per_atom": 204, "cohesive_energy_eV_per_atom": 4.56, "band_gap_eV": 3.83, "gap_is_direct": true, "least_direct_gap_eV": 3.83, "density_g_per_cm3": 1.36, "volume_Å3_per_atom": 8.14, "magnetic_order": "none", "covalent_groups_of_non_metals_per_formula_unit": {"C12H18O4": 1}, "dimensions_of_bonding": 0, "is_polar": true, "nearest_neighbours_Å": {"H–O": 0.99, "C–H": 1.09, "C–O": 1.42}, "neighbours": {"C1 and C11": "3 H at 1.09 Å and 1 C at 1.51 to 1.52 Å", "C2": "1 H at 1.10 Å and 3 C (1 at 1.49, 1 at 1.52 and 1 at 1.54 Å)", "C3": "2 O at 1.42 and 1.44 Å and 2 C at 1.51 and 1.52 Å", "C4": "2 H at 1.09 and 1.10 Å (107° apart), 1 O at 1.42 Å and 1 C at 1.52 Å (O–C–C 108°)", "C5, C6 and C8": "1 H at 1.10 Å, 1 O at 1.42 to 1.43 Å and 2 C at 1.51 to 1.54 Å", "C7": "1 H at 1.09 Å and 2 C at 1.34 and 1.51 Å (C–C–C 135°)", "C9, C10 and C12": "1 H at 1.09 Å and 2 C at 1.34 to 1.49 Å (C–C–C 126 to 133°)", "H1, H2, H3, H4, H5, H7, H8, H9, H10, H12, H13, H14, H15, H16, H17 and H18": "1 C at 1.09 to 1.10 Å", "H6 and H11": "1 O at 0.99 to 1.00 Å, facing 1 O at 1.62 to 1.63 Å (O–H···O 168 to 173°)", "O1 and O4": "2 C at 1.42 to 1.44 Å (106 to 109° apart)", "O2 and O3": "1 H at 0.99 to 1.00 Å and 1 C at 1.42 to 1.43 Å"}, "lowest_mixture_of_other_formulas": [{"formula": "CH4", "space_group": "I-43m", "share_of_atoms": 0.368, "formation_energy_eV_per_atom": -0.258, "structure_is_from": "the Materials Project"}, {"formula": "H2O", "space_group": "R-3", "share_of_atoms": 0.353, "formation_energy_eV_per_atom": -1.067, "structure_is_from": "the Materials Project"}, {"formula": "C", "share_of_atoms": 0.279}], "energy_above_that_mixture_meV_per_atom": 204}, "measured": ["Measured at 291 K: a = 7.894 Å, b = 21.662 Å, c = 7.747 Å and β = 115.64° (Mehta et al., CrystEngComm, 2008; COD 7201694). The relaxed volume is 7.3% smaller. In the measured cell, the relaxed fractional coordinates put every atom but H within 0.21 Å of its measured place, and every H within 0.39 Å. A measured place of H is often rough, above all where it was found with X-rays, which hardly see H and put it too near the atom that it is bonded to."], "notes_on_the_results": {"notes": ["DFT reaches this structure both by itself and after a learned potential has taken the relaxation's first steps. No distortion of lower symmetry was looked for, except any that an order of spins or orbitals brings, so the crystal may be unstable against one.", "Its volume ends 7% smaller than in the measured structure from which it began. The calculation leaves out thermal and zero-point expansion.", "The strongest bonds, judged by their lengths, form separate C₁₂H₁₈O₄ groups, and the shortest contact between those is H–O at 1.62 Å. Between atoms other than H it is O–O at 2.61 Å.", "No moments survive from a start with parallel spins.", "The band gap is direct, at the zone-boundary point k = (0, 1, 0). Here k is in the reciprocal axes of the conventional cell."]}, "run_times": {"relaxation_and_ground_state": ["The learned potential PET-MAD, first guess at the structure, which DFT may not use (68 atoms): 70 s on 4 vCPUs (AMD EPYC).", "r²SCAN+rVV10 single point, 2 runs (68 atoms, 3×3×3 k-mesh, spin-polarised): 21 to 34 s each on 16 vCPUs.", "r²SCAN+rVV10 relaxation, 3 runs (68 atoms): from 23 s (12 k-points, 12 steps) to 59 s (3×3×3 k-mesh, 15 steps) on 16 vCPUs, summing to 1.8 min.", "r²SCAN+rVV10 single point with band energies, 2 runs (68 atoms, 3×3×3 k-mesh): 13 s (bands at 5 k-points) and 25 s (bands at 58 k-points) on 16 vCPUs.", "Together these used 57 vCPU-minutes."]}}